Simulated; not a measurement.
{"formula": "HfTaIr2", "space_group": "P4/mmm", "property": "Mössbauer parameters", "of": {"nucleus": "193Ir"}, "method": {"name": "r²SCAN", "program": "dft", "known_error": "These runs use's own PAW data, which differ from the ground state's."}, "notes": ["Spin–orbit coupling is left out, which can move the gradients at and beside Hf, Ta and Ir. In our tests it moved some heavy elements' by next to nothing, and Bi's in Bi₂Se₃ by over half."], "values": {"sites": {"Ir": {"isomer_shift_mm_per_s": 0.98, "quadrupole_splitting_mm_per_s": -0.81, "Vzz_1e21_V_per_m2": -5.23, "asymmetry": 0, "Vzz_axis": "along c"}}}, "structure": {"cell": {"a": 2.969, "c": 7.503}, "sites": [["Hf", "1a", 0, 0, 0], ["Ta", "1b", 0, 0, 0.5], ["Ir", "2h", 0.5, 0.5, 0.2585]], "relaxed_in": "r²SCAN", "starting_structure": "a calculated one from the Alexandria database"}, "ground_state": {"method": "r²SCAN", "program": "dft", "energy_above_hull_meV_per_atom": 90, "magnetic_order": "none"}, "notes_on_the_results": {"notes": ["The parameters are for atoms at rest. Velocities are for the γ ray of 73 keV. The splitting has the sign of eQVzz, for the ground level's tabulated quadrupole moment Q of +751 mb (Stone, IAEA, INDC(NDS)-0833, 2021).", "By Löwdin's projections in the DFT code, Ir's d orbitals hold 7.93 electrons, and dxy + dx²−y² − (dxz + dyz)/2 − dz² is −0.05, with z along the axis of Vzz. These counts move charge from anions to cations, so they compare only between sites with like neighbours, and to about 0.03 electron. A positive imbalance makes Vzz more positive, but uneven p orbitals, which aren't counted, often outweigh it.", "The isomer shift is against Ir metal, from the density at the nucleus by a straight line that is fitted to the measured shifts of 7 sites. So few sites make the known error itself unsure, and five of them are complex ions, which we calculated in salts of our own choice."]}, "run_times": {"this_property": ["r²SCAN single point with electric field gradients (4 atoms, 15,680 k-points): 1.7 min on 4 vCPUs (Intel Xeon).", "r²SCAN single point with electric field gradients on a coarser k-mesh as a check (4 atoms, 6,174 k-points): 50 s on 4 vCPUs (Intel Xeon).", "r²SCAN single point (4 atoms, 3,072 k-points): 29 s on 4 vCPUs (Intel Xeon).", "Together these used 12 vCPU-minutes."]}}